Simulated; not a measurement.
{"formula": "NiVO4", "space_group": "C2/m", "property": "Raman spectrum", "method": {"name": "harmonic modes at Γ, from force constants by displacements in r²SCAN+U", "program": "The DFT code, with our own scripts for the modes and their symmetries", "known_error": "In our tests on 8 metals, half of 23 measured Raman lines were met within 2.1%, but three were 13 to 15% off."}, "notes": ["Only a few kinds of bond are examined in naming a mode's motion, so it may also stretch others.", "The lines' areas aren't calculated.", "Scattering by magnons is left out.", "The k-points can move a metal's low modes far: in our tests a denser mesh raised one by half in one metal, and made a large imaginary one real in another.", "The remaining notes are on the crystal's structure and ground state.", "r²SCAN+U can choose the wrong magnetic order, or give one to a crystal that really has none."], "caution": "Some of these results are doubtful; see the notes after them.", "values": {"lines_allowed_by_symmetry": 18, "strongest_line_cm-1": null, "strongest_line_percent_of_area": null, "strongest_line_efficiency_1e-9_per_cm_per_sr": null, "total_efficiency_1e-9_per_cm_per_sr": null, "lines": [{"frequency_cm-1": 132, "symmetry": "Bg", "kinetic_energy_and_motion": "V 63%, O 24%"}, {"frequency_cm-1": 152, "symmetry": "Ag", "kinetic_energy_and_motion": "O 78%, Ni 20%"}, {"frequency_cm-1": 165, "symmetry": "Ag", "kinetic_energy_and_motion": "O 36%, V 34%, Ni 30%"}, {"frequency_cm-1": 181, "symmetry": "Ag", "kinetic_energy_and_motion": "V 51%, O 34%"}, {"frequency_cm-1": 215, "symmetry": "Bg", "kinetic_energy_and_motion": "O 43%, Ni 42%"}, {"frequency_cm-1": 240, "symmetry": "Ag", "kinetic_energy_and_motion": "Ni 75%, O 18%"}, {"frequency_cm-1": 275, "symmetry": "Bg", "kinetic_energy_and_motion": "O 69%, V 16%"}, {"frequency_cm-1": 309, "symmetry": "Bg", "kinetic_energy_and_motion": "O 85%"}, {"frequency_cm-1": 339, "symmetry": "Ag", "kinetic_energy_and_motion": "O 92%"}, {"frequency_cm-1": 386, "symmetry": "Ag", "kinetic_energy_and_motion": "O 98%"}, {"frequency_cm-1": 429, "symmetry": "Ag", "kinetic_energy_and_motion": "V 49%, Ni 37%"}, {"frequency_cm-1": 447, "symmetry": "Ag", "kinetic_energy_and_motion": "O 92%"}, {"frequency_cm-1": 469, "symmetry": "Ag", "kinetic_energy_and_motion": "O 96%"}, {"frequency_cm-1": 540, "symmetry": "Bg", "kinetic_energy_and_motion": "O 86%; stretches V–O"}, {"frequency_cm-1": 554, "symmetry": "Ag", "kinetic_energy_and_motion": "O 80%, Ni 15%"}, {"frequency_cm-1": 706, "symmetry": "Bg", "kinetic_energy_and_motion": "O 92%"}, {"frequency_cm-1": 838, "symmetry": "Ag", "kinetic_energy_and_motion": "O 82%, V 17%; stretches V–O"}, {"frequency_cm-1": 974, "symmetry": "Ag", "kinetic_energy_and_motion": "O 78%, V 21%; stretches V–O"}], "optical_modes_by_where_symmetry_allows_them": {"Raman": "12Ag + 6Bg", "infrared": "5Au + 10Bu"}}, "structure": {"cell": {"a": 11.467, "b": 3.68, "c": 6.596, "beta": 106.65}, "sites": [["Ni", "4i", 0.2058, 0, 0.3141], ["V", "4i", 0.1039, 0, 0.7407], ["O", "4i", 0.0503, 0, 0.3488], ["O", "4i", 0.1393, 0, 0.9963], ["O", "4i", 0.2596, 0, 0.6488], ["O", "4i", 0.3675, 0, 0.3072]], "relaxed_in": "r²SCAN+U (U = 2.4 eV on Ni and 1 eV on V)", "starting_structure": "a calculated one from the Alexandria database"}, "ground_state": {"method": "r²SCAN+U", "program": "dft", "energy_above_hull_meV_per_atom": 125, "magnetic_order": "ferromagnetic", "kind_of_order_is_decided_in_this_method": false}, "notes_on_the_results": {"notes": ["In r²SCAN+U the crystal has no gap, so any laser would be in resonance.", "A separate calculation of its harmonic spectrum, by frozen waves, found no imaginary mode at its own wavevectors.", "The remaining notes are on the crystal's structure and ground state.", "The magnetic order is undecided, since the lowest states are too close to rank with confidence.", "The crystal comes out as a metal with its U, which suits insulators: a U favours moments, and an order of charges or orbitals that would open a gap can be missed."]}, "run_times": {"this_property": ["r²SCAN+U finite-difference Γ-point phonons with their ground state (12 atoms, 800 k-points, spin-polarised): 63 min on 16 vCPUs (Intel Xeon)."]}}